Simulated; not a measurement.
{"formula": "EuPb", "space_group": "P4/mmm", "property": "magnetic ordering temperature, exchange couplings and magnons", "method": {"name": "r²SCAN+U (U = 5.4 eV on Eu) linear response, with a classical Monte Carlo", "program": "The DFT code and UppASD 6.0.2"}, "notes": ["The spins are turned slightly, with all the electrons free to relax, and the energy is mapped on E = −Σ J e·e over pairs of unit vectors, so a positive J favours parallel spins.", "The Curie–Weiss temperature is much rougher than an ordering temperature, and can have the wrong sign where couplings compete.", "A coupling's neighbours are the number of such pairs that an atom of its first site has, on average.", "The values leave out spin–orbit coupling.", "The remaining notes are on the crystal's structure and ground state.", "r²SCAN puts Eu's filled 4f levels too high, which narrows the gap of a compound of divalent Eu or closes it, and its volume can be 5% too small.", "r²SCAN can choose the wrong magnetic order in a metal."], "caution": "Some of these results are doubtful; see the notes after them.", "structure": {"cell": {"a": 3.668, "c": 4.643}, "sites": [["Eu", "1a", 0, 0, 0], ["Pb", "1d", 0.5, 0.5, 0.5]], "relaxed_in": "r²SCAN", "starting_structure": "a measured one from the Crystallography Open Database"}, "values": {"neel_temperature_K": 153, "mean_field_temperature_K": 170, "curie_weiss_temperature_K": -80, "model_keeps_the_order": true, "magnon_bandwidth_meV": 17, "fastest_magnon_speed_km_per_s": 6.6, "mean_spins_with_what_they_induce_μB": {"Eu": 7.13}, "chief_couplings": [{"pair": "Eu–Eu", "distance_Å": 3.67, "neighbours": 4, "spins": "parallel", "J_meV": 2.85}, {"pair": "Eu–Eu", "distance_Å": 4.64, "neighbours": 2, "spins": "opposed", "J_meV": 0.87}, {"pair": "Eu–Eu", "distance_Å": 5.19, "neighbours": 4, "spins": "parallel", "J_meV": -0.98}, {"pair": "Eu–Eu", "distance_Å": 5.92, "neighbours": 8, "spins": "opposed", "J_meV": -1.32}, {"pair": "Eu–Eu", "distance_Å": 6.96, "neighbours": 8, "spins": "opposed", "J_meV": -2.45}, {"pair": "Eu–Eu", "distance_Å": 7.34, "neighbours": 4, "spins": "parallel", "J_meV": 0.4}]}, "ground_state": {"method": "r²SCAN", "program": "dft", "energy_above_hull_meV_per_atom": 0, "magnetic_order": "antiferromagnetic"}, "notes_on_the_results": {"notes": ["Europium's couplings are weak, so they can be sensitive to the PAW data, to the U, and to the orbitals on which that acts, which here are orthogonalised pseudo-atomic ones.", "In this calculation it is a metal.", "All of one atom's couplings add up to: Eu +43.9 meV. In such a sum each counts as positive where it favours this order. The model fades them out between 12 and 24 Å, and each sum is of the faded ones, though the chief couplings are given whole. In the model, parallel spins lie 32 meV per spin above this order, with the structure held.", "In the model this order is stable against every small turn, so no spiral, canting or other order lies lower.", "The magnons are from linear spin-wave theory without anisotropy. The higher magnons would be broadened by the electrons' spin flips.", "The response is on a k-mesh of 1,000 points, with a smearing of 0.1 eV.", "A metal's distant couplings converge slowly. In our test on 142 metals of up to 16 atoms, by the force theorem, a k-mesh 1.5 times as fine, with the couplings faded out by 36 Å, changed the mean-field temperature by a median 1%. It changed those stiffnesses and magnon speeds that we would give as values by a median 3%, and one in ten by over 14%, and it reversed the order's stability against small turns in 9 of the metals.", "The remaining notes are on the crystal's structure and ground state.", "Spin–orbit coupling takes the ground state's density of states at the Fermi level from 0.42 to 0.52 per eV per atom."]}, "run_times": {"this_property": ["r²SCAN+U single point (4 atoms, 128 k-points, spin-polarised, light settings): 7 s on 4 vCPUs (AMD EPYC).", "r²SCAN+U single point with exchange couplings (4 atoms, 1,000 k-points, spin-polarised): 4.3 min on 8 vCPUs (Intel Xeon).", "UppASD, classical Heisenberg Monte Carlo temperature scan with the model's ground state and spin waves (2 spins and 946 couplings per cell, supercells of some thousands of spins): 6.2 min on 2 vCPUs (AMD EPYC).", "Together these used 47 vCPU-minutes."]}}